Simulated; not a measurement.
{"formula": "Ca4PdN2", "space_group": "Cmcm", "property": "point defect", "of": {"defect": "C on N's site"}, "method": {"name": "HSE06 supercell at one k-point, with the atoms held where r²SCAN left them after a search in PBEsol, and corrected for its size", "program": "VASP 6.6.1, with our DFT code for the band gap and the permittivities, and pydefect 0.10.1 for the correction"}, "notes": ["Charges from +3 to −1 were calculated, in a supercell of 70 atoms whose images lie 11.0 Å apart. There, at one mean-value k-point, away from Γ, VASP relaxed 19 defect structures with PBEsol, and then, with r²SCAN, the best at each charge that the defect held. A relaxation stops, often at its first step in the second functional, once it is predicted to gain under 4 meV more in the first or 8 meV in the second, and that gain is counted. One that runs out of steps may have up to 50 meV left. The size correction (after Kumagai and Oba) uses a static permittivity of 20 to 34 by axis.", "This method has missed carriers that trap themselves on low-spin Co in its oxides, so it may miss one on Pd here, and a level near a band edge may in truth be deeper.", "Only the nearest neighbours are listed, so longer bonds may be left out."], "caution": "Some of these results are doubtful; see the notes after them.", "structure": {"cell": {"a": 3.675, "b": 12.082, "c": 12.311}, "sites": [["Ca", "4a", 0, 0, 0], ["Ca", "4c", 0, 0.4398, 0.25], ["Ca", "8f", 0, 0.2617, 0.5999], ["Pd", "4c", 0, 0.1223, 0.25], ["N", "8f", 0, 0.3637, 0.0697]], "relaxed_in": "r²SCAN", "starting_structure": "a calculated one from the Alexandria database"}, "values": {"host_band_gap_eV": 0.76}, "ground_state": {"method": "r²SCAN", "program": "our DFT code", "energy_above_hull_meV_per_atom": 66, "magnetic_order": "none"}, "notes_on_the_results": {"notes": ["VASP then ran HSE06 on three of the defect's structures and on the perfect cell, with the atoms held. Those are the states that were stable in r²SCAN or might become so, and the hybrid hasn't tested any other charge. The valence-band top is the perfect cell's highest level, moved by r²SCAN's step from its k-point to the true top, and the gap of 0.8 eV is HSE06's by our DFT code.", "As the Fermi level rises through the gap, the defect's charge seems to go from +3 to +1, then 0. (+3/+1) isn't settled: at a charge of +2, its electron might trap itself in so polar a crystal, and no distortion that would trap it was calculated. Whatever that state's energy, the charges +3 and +1 cross 0.34 eV above the valence-band top and 0.42 eV below the conduction-band bottom. The charge of +1 may not be stable at all, since the state at a charge of +2 may lie lower. (+1/0) isn't settled: at a charge of 0, not every starting structure settled in the search for a distortion that traps its electron. It isn't known whether the defect can turn negative.", "Counting from the valence-band top, the study from r²SCAN's energies, in the same gap, has (+3/+1) unsettled at 0.32 eV; (+1/−1) unsettled at 0.73 eV.", "At a charge of +1, it has 1 N at 1.24 Å and 3 Ca at 2.60 to 2.63 Å, where N had 6 Ca at 2.40 to 2.61 Å (of which 3 Ca are now 2.67 to 3.00 Å away), and one N atom has moved 2.7 Å towards the defect's site. At a charge of +3, it has 1 N at 1.20 Å and 1 Ca at 2.55 Å, where N had 6 Ca at 2.40 to 2.61 Å (of which 5 Ca are now 2.66 to 3.22 Å away), and lies 0.3 Å off the site, and one N atom has moved 2.8 Å towards the defect's site.", "At a charge of +3, HSE06 leaves a force of 1.5 eV/Å, net of any in the perfect cell, on an atom, so that state might gain up to some tenths of an eV by relaxing.", "The remaining notes are on the crystal's structure and ground state.", "At its size, the gap in r²SCAN is typically 20 to 40% too narrow, by our tests, and can be under half the real one."], "on_the_method": {"known_error": "Only two deep acceptors' levels were checked, which were 0.06 and 0.13 eV deeper than measured."}}, "run_times": {"this_property": ["Our DFT code, r²SCAN single point (14 atoms, 40 k-points): 12 s on 4 vCPUs (Intel Xeon).", "Our DFT code, HSE06 single point with band energies (14 atoms, 96 k-points, bands at 3 k-points): 3.8 min on 16 vCPUs (AMD EPYC).", "Our DFT code, HSE06 single point (14 atoms, 96 k-points): 2.5 min on 16 vCPUs (Intel Xeon).", "Our DFT code, r²SCAN single point with band energies (14 atoms, 96 k-points, bands at 4 k-points): 19 s on 4 vCPUs (Intel Xeon).", "Our DFT code, r²SCAN DFPT Γ-point phonons, permittivity and Born charges with their ground state (14 atoms, 80 k-points, 270-point k-mesh for the density and further k-points of its own for the field's response): 3.0 min on 16 vCPUs (Intel Xeon).", "pydefect, finite-size charge corrections, 22 runs: 2 to 3 s each on 4 vCPUs, summing to 49 s.", "Its runs, timed or not, include those on the perfect crystal, and the semilocal search for the defect's structures."]}}